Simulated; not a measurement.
{"material": "amorphous SiO₂/largely crystalline HfO₂ with an oxide layer of 75% Lu and 25% Gd", "family": "dipole layers between amorphous silica and largely crystalline hafnia", "design": {"dopant": "Lu", "codopant": "Gd", "share": 25}, "added_cations_1e14_per_cm2": {"Gd": 1.81, "Lu": 5.44}, "method": "Learned potentials made this structure. NEP89 quenched the two films, and PET-MAD relaxed them, and then, with every mass set to 25 u, melted the middle of the stack at 5000 K, held it at 3200 K for 4.5 ps, cooled it to 1400 K in 9 ps and then to 100 K, and relaxed it. r²SCAN in VASP at 420 eV (PAW, Γ point, dipole correction) then relaxed it for up to 12 steps, towards 0.12 eV/Å. Atoms tagged 0 stayed where the potentials put them, and those tagged 2 moved as one body. A threshold shift is the vacuum step of a blank, which is the same stack with a layer of HfO₂, less this stack's. The learned potential is poor for open 4f shells, so it melted Y in place of Gd, and only the DFT relaxation tells the two apart. There Gd is trivalent, with its 4f electrons held in the core, so their levels are left out of the gap. Our DFT code has no PAW file of Eu, Gd or Yb with 4f in the core, so VASP calculated these cells. The undoped ones are our DFT code's.", "check_against_measurements": "This method missed its check: for six elements, differences between mean shifts were 0.32 V off, where 0.25 was allowed and predicting no change gives 0.44. That supports a large change's direction, and not its size. The other quantities are unchecked. Measured with Gd alone, in other stacks: about −0.35 V from a cap of unknown dose, though +0.11 V without the gate's silicon overlayer (Caraveo-Frescas et al., Applied Physics Letters, 2012). No measured shift was compared for Lu.", "limits": "There is no silicon channel, gate metal or fixed charge, and the layer was put at the interface by hand. The potentials have no explicit long-range electrostatics. PET-MAD's energies favour large dipoles more than r²SCAN's do, so it probably exaggerates differences between layers. The slab's free faces can set its gap. The melt's height is fixed by an assumed volume for each oxide, which the added thickness mostly repeats.", "note": "This is one small glass. Its step scatters from glass to glass by 0.6 to 1.2 V, depending on the layer, so only the mean of many is a prediction. A state's shares are of its weight inside VASP's PAW spheres, and another division would give other shares.", "zero_of_the_shifts": "The blank only adds HfO₂ to HfO₂, which should shift nothing, yet its vacuum step lies 0.26 ± 0.05 V from that of the stack with no layer, for an unknown cause. So the zero of these shifts is unsure by about that much, and those from the blank were mostly more negative than the measured ones.", "threshold_shift_of_all_cells_V": {"mean": -0.373, "standard_error": 0.072, "cells": 128, "mean_from_the_stack_with_no_layer": -0.108}, "r2SCAN": {"vacuum_step_hafnia_less_silica_eV": -0.931, "slab_gap_eV": 4.56, "highest_filled_state_shares": {"O": 0.95, "Si": 0.0, "Hf": 0.05, "Lu": 0.0, "Gd": 0.0}, "lowest_empty_state_shares": {"O": 0.14, "Si": 0.0, "Hf": 0.84, "Lu": 0.02, "Gd": 0.0}, "threshold_shift_V": -0.491, "largest_force_left_eV_per_angstrom": 0.476, "dopants": {"Gd": {"effective_coordination_number": 5.36, "oxygen_bond_angstrom": 2.262, "share_of_its_oxygens_on_Si": 0.42, "share_of_its_oxygens_on_Hf": 0.75}, "Lu": {"effective_coordination_number": 5.37, "oxygen_bond_angstrom": 2.195, "share_of_its_oxygens_on_Si": 0.5, "share_of_its_oxygens_on_Hf": 0.62}}, "Si_O_Si_bridges": 39, "oxygens_on_one_Si": 18, "O_O_bonds": 0}, "structure_from_the_learned_potentials": {"cell_angstrom": [10.5, 10.5, 29.0], "elements": "O O Si O O O O O O Si Si O Si Si Si O O O Si O O O Si O O O Si Si O O Si O O O Si O Si O O Si O O O O O Si O Si O Si Si O O Si Si Si O O O O O Si O O O O Si Si O O O O Hf Hf O Hf O O Hf O Hf O O Hf Hf O Hf O Hf O O O O O O Hf O O O O O Hf O Hf O O Hf Hf O O Hf O O O O O O O O O Hf O O O O Hf O O Hf Hf Hf O O Hf O Hf Hf O O O O O Hf O Lu O O Gd O O O Lu O O Lu O Lu O Lu Gd O Lu O O", "tags": "10000100011111010100010000011110100100011101110110011100100100010010101011121212111122212122221111112211112121212221212212112212111122222222112211111111111111111111", "positions_angstrom": [[5.03, 4.203, 10.169], [2.27, 1.735, 8.369], [4.449, 5.534, 6.171], [8.019, 7.15, 5.179], [8.524, 3.012, 6.403], [8.361, 3.587, 10.987], [5.318, 6.712, 5.43], [0.569, 9.319, 8.619], [6.514, 10.289, 7.669], [3.067, 0.832, 9.494], [1.352, 8.174, 11.915], [6.026, 8.582, 9.926], [1.531, 2.128, 11.61], [1.071, 8.951, 16.258], [6.81, 8.898, 8.486], [0.322, 2.637, 10.668], [5.598, 1.404, 5.806], [8.337, 9.043, 9.088], [6.651, 0.181, 6.071], [6.735, 7.722, 7.376], [9.37, 0.597, 7.822], [10.475, 2.489, 16.335], [8.494, 4.187, 7.516], [1.124, 5.967, 8.294], [9.398, 8.479, 6.87], [2.342, 7.92, 7.148], [1.857, 1.486, 6.781], [9.744, 3.736, 10.192], [4.517, 0.962, 10.146], [3.452, 3.147, 16.649], [6.908, 10.153, 14.285], [7.057, 4.287, 8.216], [4.285, 5.252, 12.43], [2.818, 5.676, 6.077], [5.484, 4.293, 8.561], [8.684, 5.54, 18.054], [4.62, 2.615, 6.304], [8.17, 0.663, 5.634], [8.886, 5.684, 7.1], [6.571, 7.677, 11.304], [10.184, 0.553, 20.126], [1.448, 6.831, 12.868], [1.88, 10.378, 6.549], [6.935, 6.164, 11.07], [10.468, 5.191, 10.483], [1.213, 6.026, 9.894], [4.791, 5.529, 7.766], [6.843, 2.614, 14.788], [5.291, 7.895, 12.27], [1.972, 9.331, 7.782], [1.638, 6.504, 6.828], [5.834, 10.41, 13.145], [1.027, 1.89, 13.11], [3.617, 4.519, 11.169], [9.27, 1.555, 6.499], [6.573, 7.714, 5.757], [1.191, 7.552, 10.426], [0.367, 1.914, 6.222], [4.869, 4.063, 5.571], [8.521, 10.051, 13.74], [4.868, 2.918, 7.905], [9.285, 6.987, 6.217], [3.149, 9.836, 8.774], [10.396, 7.76, 16.451], [9.59, 3.572, 8.544], [6.321, 9.27, 5.284], [9.089, 8.691, 12.909], [9.541, 9.507, 8.126], [2.1, 0.785, 10.846], [3.066, 2.214, 5.984], [2.677, 5.438, 10.261], [0.346, 6.641, 5.826], [5.0, 4.65, 19.719], [8.558, 9.736, 19.575], [8.405, 3.069, 14.644], [3.166, 0.792, 22.284], [8.12, 8.187, 18.302], [8.415, 9.884, 21.805], [4.781, 9.863, 19.605], [6.664, 7.479, 23.819], [10.204, 1.941, 18.37], [8.466, 3.115, 17.916], [8.613, 0.555, 18.082], [8.298, 4.387, 19.687], [10.165, 6.04, 22.295], [3.161, 4.665, 23.769], [8.418, 3.375, 23.392], [7.892, 8.46, 11.859], [4.916, 8.626, 23.389], [10.057, 3.315, 19.906], [1.416, 7.156, 22.003], [4.914, 1.91, 21.998], [4.916, 7.158, 22.001], [3.163, 9.916, 23.752], [10.159, 5.864, 20.148], [1.498, 9.813, 19.637], [0.453, 10.297, 15.736], [1.293, 5.897, 18.065], [4.788, 5.509, 17.899], [1.454, 0.802, 18.246], [10.164, 7.478, 23.818], [3.165, 6.039, 22.295], [3.14, 5.832, 20.129], [1.359, 4.64, 19.728], [1.383, 3.272, 18.281], [6.712, 5.728, 20.208], [6.664, 6.042, 22.292], [3.115, 1.996, 18.315], [10.169, 2.225, 23.812], [6.402, 3.217, 16.267], [8.415, 8.629, 23.39], [6.727, 8.964, 15.362], [8.42, 4.634, 21.812], [1.419, 1.909, 21.993], [1.411, 9.881, 21.805], [10.337, 8.569, 19.633], [6.668, 9.921, 23.761], [3.446, 3.329, 19.711], [4.921, 9.882, 21.806], [10.17, 4.668, 23.77], [9.931, 7.07, 18.352], [3.165, 2.222, 23.819], [1.819, 8.846, 17.704], [1.961, 8.179, 15.123], [4.911, 4.632, 21.813], [4.915, 3.375, 23.394], [4.711, 6.983, 15.59], [6.666, 4.668, 23.763], [6.325, 7.585, 16.676], [8.436, 4.403, 16.31], [0.58, 6.672, 14.708], [6.48, 3.246, 19.477], [8.414, 7.158, 22.001], [10.167, 0.79, 22.286], [6.665, 2.228, 23.815], [1.416, 8.625, 23.39], [6.665, 0.793, 22.287], [3.168, 7.476, 23.821], [10.165, 9.919, 23.76], [8.417, 1.909, 21.999], [3.177, 0.623, 20.142], [2.813, 3.176, 11.544], [1.418, 3.374, 23.391], [1.416, 4.63, 21.81], [4.565, 9.885, 11.587], [2.437, 5.49, 15.036], [3.152, 8.619, 19.866], [3.254, 7.162, 18.252], [5.202, 8.421, 18.178], [10.164, 5.125, 15.597], [0.033, 9.1, 12.241], [6.768, 1.697, 18.006], [9.402, 7.447, 13.863], [7.02, 5.784, 15.995], [4.771, 4.758, 15.912], [4.784, 0.807, 18.117], [6.601, 4.287, 11.784], [6.694, 0.15, 19.977], [3.63, 7.065, 13.624], [10.067, 1.322, 14.564], [6.947, 1.03, 15.186], [1.471, 4.054, 16.311], [2.793, 8.842, 12.235], [5.974, 3.312, 13.655]]}, "structure_after_r2SCAN": {"cell_angstrom": [10.5, 10.5, 29.0], "elements": "O O Si O O O O O O Si Si O Si Si Si O O O Si O O O Si O O O Si Si O O Si O O O Si O Si O O Si O O O O O Si O Si O Si Si O O Si Si Si O O O O O Si O O O O Si Si O O O O Hf Hf O Hf O O Hf O Hf O O Hf Hf O Hf O Hf O O O O O O Hf O O O O O Hf O Hf O O Hf Hf O O Hf O O O O O O O O O Hf O O O O Hf O O Hf Hf Hf O O Hf O Hf Hf O O O O O Hf O Lu O O Gd O O O Lu O O Lu O Lu O Lu Gd O Lu O O", "tags": "10000100011111010100010000011110100100011101110110011100100100010010101011121212111122212122221111112211112121212221212212112212111122222222112211111111111111111111", "positions_angstrom": [[5.11, 4.202, 10.153], [2.27, 1.735, 8.369], [4.449, 5.534, 6.171], [8.019, 7.15, 5.179], [8.524, 3.012, 6.403], [8.415, 3.601, 10.967], [5.318, 6.712, 5.43], [0.569, 9.319, 8.619], [6.514, 10.289, 7.669], [3.082, 0.835, 9.493], [1.592, 8.218, 11.747], [6.062, 8.579, 9.924], [1.682, 2.256, 11.622], [1.52, 9.005, 15.849], [6.81, 8.898, 8.486], [0.388, 2.714, 10.764], [5.598, 1.404, 5.806], [8.334, 9.048, 9.08], [6.651, 0.181, 6.071], [6.735, 7.722, 7.376], [9.37, 0.597, 7.822], [10.616, 2.457, 15.879], [8.494, 4.187, 7.516], [1.124, 5.967, 8.294], [9.398, 8.479, 6.87], [2.342, 7.92, 7.148], [1.857, 1.486, 6.781], [9.802, 3.769, 10.184], [4.564, 0.968, 10.075], [3.86, 3.059, 16.031], [7.137, 10.106, 14.061], [7.057, 4.287, 8.216], [4.509, 5.296, 12.342], [2.818, 5.676, 6.077], [5.484, 4.293, 8.561], [9.072, 5.61, 17.552], [4.62, 2.615, 6.304], [8.17, 0.663, 5.634], [8.886, 5.684, 7.1], [6.744, 7.641, 11.236], [10.644, 0.654, 19.642], [1.735, 6.844, 12.64], [1.88, 10.378, 6.549], [7.007, 6.142, 10.841], [10.528, 5.224, 10.475], [1.288, 6.036, 9.877], [4.791, 5.529, 7.766], [7.065, 2.59, 14.569], [5.553, 7.912, 12.28], [1.972, 9.331, 7.782], [1.638, 6.504, 6.828], [6.103, 10.463, 12.91], [1.355, 2.164, 13.209], [3.753, 4.583, 11.124], [9.27, 1.555, 6.499], [6.573, 7.714, 5.757], [1.314, 7.594, 10.282], [0.367, 1.914, 6.222], [4.869, 4.063, 5.571], [8.728, 9.94, 13.513], [4.868, 2.918, 7.905], [9.285, 6.987, 6.217], [3.149, 9.836, 8.774], [10.849, 7.819, 16.094], [9.59, 3.572, 8.544], [6.321, 9.27, 5.284], [9.337, 8.585, 12.733], [9.541, 9.507, 8.126], [2.143, 0.884, 10.86], [3.066, 2.214, 5.984], [2.763, 5.456, 10.225], [0.346, 6.641, 5.826], [5.468, 4.706, 19.26], [9.019, 9.802, 19.096], [8.573, 3.083, 14.188], [3.638, 0.866, 21.778], [8.539, 8.236, 17.907], [8.887, 9.958, 21.3], [5.228, 9.933, 19.129], [7.136, 7.553, 23.313], [10.646, 2.035, 17.938], [8.887, 3.168, 17.584], [9.078, 0.608, 17.615], [8.761, 4.479, 19.231], [10.637, 6.114, 21.79], [3.633, 4.74, 23.263], [8.891, 3.449, 22.886], [8.148, 8.325, 11.676], [5.389, 8.701, 22.884], [10.599, 3.424, 19.421], [1.889, 7.23, 21.497], [5.386, 1.984, 21.493], [5.388, 7.232, 21.495], [3.635, 9.99, 23.246], [10.542, 5.916, 19.686], [1.968, 9.908, 19.154], [0.877, 10.312, 15.259], [1.705, 6.159, 17.774], [5.383, 5.56, 17.442], [1.892, 0.936, 17.764], [10.636, 7.552, 23.312], [3.638, 6.113, 21.79], [3.645, 5.895, 19.639], [1.844, 4.7, 19.161], [1.774, 3.445, 17.546], [7.176, 5.806, 19.713], [7.137, 6.116, 21.787], [3.548, 2.066, 17.769], [10.641, 2.299, 23.306], [6.78, 3.2, 16.062], [8.888, 8.704, 22.885], [6.969, 8.889, 15.083], [8.892, 4.708, 21.307], [1.892, 1.984, 21.488], [1.883, 9.956, 21.299], [10.803, 8.686, 19.139], [7.14, 9.996, 23.256], [3.813, 3.457, 19.105], [5.393, 9.957, 21.3], [10.642, 4.742, 23.264], [10.346, 7.114, 17.987], [3.638, 2.296, 23.313], [2.335, 9.02, 17.242], [2.407, 8.16, 14.775], [5.383, 4.706, 21.307], [5.387, 3.449, 22.888], [5.027, 6.939, 15.331], [7.138, 4.743, 23.258], [6.733, 7.434, 16.362], [8.864, 4.353, 15.909], [0.932, 6.614, 14.476], [6.917, 3.308, 19.101], [8.886, 7.233, 21.496], [10.639, 0.865, 21.78], [7.137, 2.302, 23.309], [1.888, 8.7, 22.884], [7.137, 0.867, 21.781], [3.64, 7.55, 23.316], [10.637, 9.994, 23.255], [8.889, 1.984, 21.493], [3.622, 0.72, 19.642], [2.974, 3.244, 11.509], [1.89, 3.448, 22.886], [1.888, 4.704, 21.305], [4.792, 9.881, 11.429], [2.724, 5.437, 14.694], [3.601, 8.72, 19.389], [3.724, 7.23, 17.728], [5.696, 8.466, 17.787], [10.599, 4.983, 15.188], [0.271, 9.13, 12.128], [7.226, 1.721, 17.697], [9.698, 7.33, 13.643], [7.421, 5.703, 15.465], [5.181, 4.706, 15.468], [5.231, 0.902, 17.67], [6.695, 4.349, 11.75], [7.153, 0.245, 19.503], [3.891, 7.107, 13.482], [10.158, 1.206, 14.22], [7.263, 1.002, 14.94], [1.87, 3.632, 15.392], [3.032, 8.892, 11.99], [6.024, 3.338, 13.603]]}, "run_times": ["melt and quench of 2 cells with the learned potential PET-MAD, 64 runs (164 atoms): 4,223 to 5,994 s each on 4 vCPUs (AMD EPYC).", "r²SCAN relaxation in VASP, 128 runs (164 atoms): 2,207 to 19,687 s each on 16 vCPUs (AMD EPYC, Intel Xeon).", "HSE06 single point in VASP, 4 runs (164 atoms): 1,446 to 2,193 s each on 16 vCPUs (AMD EPYC)."]}